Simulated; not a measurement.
{"reaction": "SiH3(NHiPr) → SiH3(NH2) + propene", "what": "Loss of an alkene from NHiPr in (isopropylamino)silane, in the gas", "ligands": {"NHiPr": "isopropylamido", "NH2": "amido"}, "about": "Each species is calculated as one uncharged molecule in vacuum, in its lowest form found, whatever its form in a real solid, liquid or vapour. Molecules are chosen to fill series, and some have never been made.", "series": ["Loss of an alkene from X in SiH3X, in the gas", "Loss of an alkene from NHiPr in Si(NHiPr)Z3, in the gas"], "method": {"program": "The DFT code, in Gaussian basis sets, with all electrons and scalar relativity (X2C).", "structures": "Shapes, conformers and spins were searched with the learned potential OrbMol-v2. The lowest few of each spin were then relaxed in PBE0-D3(BJ), which also gave the harmonic vibrations. That used x2c-TZVPPall on C and H, and the energies' basis on other atoms.", "energies": "Single points on those structures, each with a search for lower electronic states, in x2c-TZVPPall (quadruple zeta from K on) with added diffuse functions, and with no counterpoise correction. Open shells are unrestricted, and so is a singlet where that lowers it. Each species has the spin that is lowest in ωB97M-V, which is the main method. ωB97M(2) is a double hybrid.", "CCSD(T)": "On restricted Hartree–Fock orbitals, in x2c-TZVPPall, plus MP2's change on going to x2c-QZVPPall with added diffuse functions. Hf to Hg instead have cc-pwCVTZ-PP and cc-pwCVQZ-PP, with core potentials. The valence is correlated, with any shells just under it, and the rest is frozen. It isn't extrapolated to a complete basis.", "thermal_terms": "An ideal gas at 1 bar, of rigid rotors with PBE0-D3(BJ)'s unscaled harmonic vibrations. The entropy of modes under about 100 cm⁻¹ is damped by Grimme's formula. Only one conformer counts, so entropies and free energies of floppy molecules are rough. All the methods share these terms, and the spin–orbit shift.", "charges_and_bond_orders": "Intrinsic charges and spin populations come from the DFT code's own form of intrinsic atomic orbitals, and bond orders are Wiberg–Mayer indices in similar orbitals.", "spin_orbit_coupling": "Only degenerate radicals' first-order lowering is counted, from their PBE0 orbitals, or for a free atom from the DFT code's built-in PBE atom."}, "check_against_measurements": "This kind of step is unchecked, as the check had no such case. On 16 measured enthalpies of reductive elimination (of H2, CH4, SiH4 or a halogen, mostly from groups 13 and 14), ωB97M-V is off by a mean of 11 kJ/mol (3.7%), and passes the marks that were set beforehand.", "check_of_the_search": "Of 139 random reactions that were searched again, with 2.5 times the effort and other random starts, 0 of 263 species and 2 of 32 saddles came out over 4 kJ/mol lower. The largest fall in a barrier was 41 kJ/mol (13%). The reaction enthalpies moved by a mean of 0.1 kJ/mol (0.04%). That leaves out 1 whose repeat hadn't ended.", "products_less_reactants": {"enthalpy_at_298_K_kJ_per_mol": {"ωB97M-V": 66.0, "PBE0-D3(BJ)": 76.7, "r²SCAN-D4": 68.0, "ωB97M(2)": 68.4, "CCSD(T)": 63.9}, "agreement": "The 5 values agree on its sign. They span 13 kJ/mol, or 19% of ωB97M-V's.", "its_parts_kJ_per_mol": {"ωB97M-V electronic energy": 76.8, "spin–orbit shift": 0.0, "PBE0-D3(BJ) zero-point energy": -14.3, "heating to 298 K": 3.5}, "PBE0-D3(BJ)_entropy_at_298_K_J_per_mol_K": 169, "ωB97M-V_Gibbs_energy_at_1_bar_kJ_per_mol": {"298 K": 16, "500 K": -20, "700 K": -55}, "D3(BJ)_dispersion's_part_of_PBE0's_value_kJ_per_mol": 10.9}, "barrier": {"path": "One step, in the reactant's spin, in which a hydrogen moves from the alkyl group's second carbon to the ligand's donor atom, whose bond to that group breaks. No other mechanism was searched, and one may be faster.", "search": "It's the lowest found in 16 tries with the learned potential OrbMol-v2, refined in PBE0-D3(BJ). Only the potential's own saddle, which lies close by, was followed downhill to both sides.", "check_against_measurements": "This kind of step is unchecked, as the check had no such case. A check on 9 measured activation energies (of β-hydride elimination from alkyls of B, Al and Ga, and of the decay of SiH4, Si2H6 and GeH4) missed its marks, as only 5 gave a saddle in PBE0. With ωB97M-V added for such saddles, 9 of the same cases give one, and ωB97M-V is off by a mean of 10 kJ/mol (6.3%), and most on Si2H6, whose saddle lies under its products. Its changes between like molecules are 83% off, and too few are clear for a verdict.", "from_the_separate_reactants_to_the_saddle_without_tunnelling": {"enthalpy_at_298_K_kJ_per_mol": {"ωB97M-V": 297.4, "PBE0-D3(BJ)": 289.8, "r²SCAN-D4": 282.9, "ωB97M(2)": 300.1, "CCSD(T)": 299.2}, "agreement": "The 5 values agree on its sign. They span 17 kJ/mol, or 6% of ωB97M-V's.", "its_parts_kJ_per_mol": {"ωB97M-V electronic energy": 315.7, "spin–orbit shift": 0.0, "PBE0-D3(BJ) zero-point energy": -18.2, "heating to 298 K": -0.2}, "PBE0-D3(BJ)_entropy_at_298_K_J_per_mol_K": -2, "ωB97M-V_Gibbs_energy_at_1_bar_kJ_per_mol": {"298 K": 298, "500 K": 298, "700 K": 298}, "D3(BJ)_dispersion's_part_of_PBE0's_value_kJ_per_mol": -1.3}, "saddle_in_PBE0-D3(BJ)": {"imaginary_wavenumber_cm⁻¹": 1121, "breaking": [{"bond": "C–H", "length_Å": 1.728, "order": 0.26}, {"bond": "N–C", "length_Å": 1.648, "order": 0.74}], "forming": [{"bond": "N–H", "length_Å": 1.131, "order": 0.58}], "moving_hydrogen's_intrinsic_charge_e": 0.31, "centre's_intrinsic_charge_e": 0.74, "atoms_Å": "Si 0.000 0.000 0.000; H -0.790 -1.245 0.134; H -0.305 0.697 -1.267; H 1.448 -0.300 0.094; C -1.070 3.424 0.970; C 0.161 2.662 1.208; C 0.909 2.904 2.497; N -0.464 1.140 1.290; H -1.187 3.831 -0.031; H -1.413 1.740 1.150; H -1.325 4.138 1.749; H 0.851 2.597 0.360; H 1.671 2.149 2.704; H 1.401 3.876 2.442; H 0.209 2.939 3.336; H -0.408 0.767 2.237"}}, "rates": {"method": "Transition-state theory for this one path, with no tunnelling or recrossing. It's capped where the step or its reverse would outrun the collisions of hard spheres 5 Å across. It's the forward rate alone, in the high-pressure limit, so a small molecule at a reactor's pressure can be far slower, and a surface far faster. The rates aren't checked against measurements, and an error of 10 kJ/mol changes one 8-fold at 300 °C. The methods share their entropies, whose error can be tenfold too, and isn't in the spread.", "200 °C": {"log10_of_the_rate_per_s": {"ωB97M-V": -19.9, "PBE0-D3(BJ)": -19.0, "r²SCAN-D4": -18.3, "ωB97M(2)": -20.2, "CCSD(T)": -20.1}, "spread_across_methods_in_powers_of_ten": 1.9, "in_ωB97M-V": {"set_by": "the saddle", "ΔH_kJ_per_mol": 298, "log10_of_the_prefactor_of_exp(−ΔH/RT)_per_s": 13.0}}, "300 °C": {"log10_of_the_rate_per_s": {"ωB97M-V": -14.1, "PBE0-D3(BJ)": -13.4, "r²SCAN-D4": -12.7, "ωB97M(2)": -14.3, "CCSD(T)": -14.2}, "spread_across_methods_in_powers_of_ten": 1.6, "in_ωB97M-V": {"set_by": "the saddle", "ΔH_kJ_per_mol": 298, "log10_of_the_prefactor_of_exp(−ΔH/RT)_per_s": 13.1}}, "400 °C": {"log10_of_the_rate_per_s": {"ωB97M-V": -10.0, "PBE0-D3(BJ)": -9.4, "r²SCAN-D4": -8.8, "ωB97M(2)": -10.2, "CCSD(T)": -10.1}, "spread_across_methods_in_powers_of_ten": 1.3, "in_ωB97M-V": {"set_by": "the saddle", "ΔH_kJ_per_mol": 298, "log10_of_the_prefactor_of_exp(−ΔH/RT)_per_s": 13.2}}}, "species": [{"species": "SiH3(NHiPr)", "name": "(isopropylamino)silane", "formula": "C3H11NSi", "spin": "singlet", "starts_relaxed": {"by the learned potential": 24, "by DFT, until clearly higher": 3}, "in_PBE0-D3(BJ)": {"bonds_to_the_centre": [{"ligand": "H", "count": 2, "distances_Å": {"Si–H": 1.485}, "bond_order": 0.96, "relaxed_force_constant_N_per_m": 283, "ligand's_intrinsic_charge_e": -0.13}, {"ligand": "H", "count": 1, "distances_Å": {"Si–H": 1.495}, "bond_order": 0.89, "relaxed_force_constant_N_per_m": 266, "ligand's_intrinsic_charge_e": -0.17}, {"ligand": "NHiPr", "count": 1, "distances_Å": {"Si–N": 1.714}, "bond_order": 0.91, "relaxed_force_constant_N_per_m": 410, "ligand's_intrinsic_charge_e": -0.34}], "angles_degrees": {"H–Si–H": [107, 108, 111], "H–Si–N": [107, 109, 116]}, "centre's_charge_e": {"intrinsic": 0.79, "Bader": 2.83}, "dipole_moment_D": 1.26, "highest_filled_level_eV": -6.77, "orbital_gap_eV": 6.54, "zero_point_energy_kJ_per_mol": 355.5, "entropy_at_298_K_J_per_mol_K": 360, "strongest_harmonic_infrared_bands_[cm⁻¹,km/mol]": [[962, 179], [986, 123], [2158, 162], [2208, 95], [2225, 123]], "atoms_Å": "Si 0.000 0.000 0.000; H -0.281 -1.399 0.411; H -0.510 0.179 -1.394; H 1.464 0.254 -0.050; C -1.567 3.186 0.318; C -0.533 2.478 1.185; C -0.554 3.004 2.610; N -0.694 1.033 1.180; H -1.394 4.264 0.294; H -1.541 2.811 -0.706; H -2.572 3.015 0.714; H 0.460 2.680 0.764; H 0.217 2.522 3.211; H -0.397 4.084 2.635; H -1.524 2.799 3.074; H -1.534 0.726 1.646"}}, {"species": "SiH3(NH2)", "name": "aminosilane", "formula": "H5NSi", "spin": "singlet", "starts_relaxed": {"by the learned potential": 24, "by DFT, until clearly higher": 3}, "in_PBE0-D3(BJ)": {"bonds_to_the_centre": [{"ligand": "H", "count": 3, "distances_Å": {"Si–H": 1.485}, "bond_order": 0.94, "relaxed_force_constant_N_per_m": 283, "ligand's_intrinsic_charge_e": -0.14}, {"ligand": "NH2", "count": 1, "distances_Å": {"Si–N": 1.721}, "bond_order": 0.92, "relaxed_force_constant_N_per_m": 386, "ligand's_intrinsic_charge_e": -0.36}], "angles_degrees": {"H–Si–H": [107, 111], "H–Si–N": [108, 116]}, "centre's_charge_e": {"intrinsic": 0.81, "Bader": 2.83}, "dipole_moment_D": 1.26, "highest_filled_level_eV": -7.46, "orbital_gap_eV": 7.09, "zero_point_energy_kJ_per_mol": 131.9, "entropy_at_298_K_J_per_mol_K": 264, "strongest_harmonic_infrared_bands_[cm⁻¹,km/mol]": [[393, 173], [920, 143], [978, 249], [2172, 169], [2226, 208]], "atoms_Å": "Si 0.000 0.000 0.000; H -0.467 -1.001 -0.991; H 0.239 1.310 -0.655; H -1.098 0.192 0.994; N 1.500 -0.551 0.638; H 2.062 0.069 1.198; H 1.583 -1.497 0.972"}}, {"species": "propene", "name": "propene", "formula": "C3H6", "smiles": "C=CC", "spin": "singlet"}], "run_times": ["search over shapes, conformers and spins, with the learned potential OrbMol-v2, 3 runs (7 to 16 atoms): 18 to 56 s each on 4 vCPUs (AMD EPYC).", "PBE0-D3(BJ) relaxations and vibrations, in the DFT code, 3 runs (7 to 16 atoms): 12 to 50 s each on 4 vCPUs (AMD EPYC).", "single points in four functionals, with PBE0's charges and bond orders, in the DFT code, 4 runs (7 to 16 atoms): 25 to 74 s each on 4 vCPUs (AMD EPYC).", "CCSD(T) in a triple-zeta basis, and MP2 in a quadruple-zeta one, in the DFT code, 2 runs (16 atoms): 45 to 51 s each on 16 vCPUs (AMD EPYC).", "CCSD(T) in a triple-zeta basis, and MP2 in a quadruple-zeta one, in the DFT code (7 atoms): 10 s on 4 vCPUs (AMD EPYC).", "CCSD(T) in a triple-zeta basis, and MP2 in a quadruple-zeta one, in the DFT code (9 atoms): 7 s on 8 vCPUs (AMD EPYC).", "search for the saddle point, with the learned potential OrbMol-v2 (16 atoms): 203 s on 4 vCPUs (AMD EPYC).", "PBE0-D3(BJ) saddle search and vibrations, in the DFT code (16 atoms): 69 s on 4 vCPUs (AMD EPYC)."]}